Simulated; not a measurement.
{"formula": "Ta6RhIr", "space_group": "Pm-3", "property": "Bader charges", "method": {"name": "r²SCAN, with Bader's analysis of the density", "program": "our DFT code", "known_error": "In our tests on over 100 crystals, our DFT code's and VASP's mean charges of an element differed by 0.01 e in the median, and by about 0.3 e at most, in perchlorates, where our DFT code's match a calculation with all the electrons."}, "notes": ["A Bader charge is not an oxidation state: in a salt it's usually smaller, and in an alloy it also counts how the atoms share the space.", "Our own script averages the atoms' charges, and gives any maximum of the density on a bond between two like atoms of a non-metal or metalloid to those atoms.", "Electrons between the atoms, as in an electride, count as an atom's unless the density has a maximum there.", "The values leave out spin–orbit coupling."], "structure": {"cell": {"a": 5.139}, "sites": [["Ta", "6f", 0.2503, 0, 0.5], ["Rh", "1a", 0, 0, 0], ["Ir", "1b", 0.5, 0.5, 0.5]], "relaxed_in": "r²SCAN", "starting_structure": "a calculated one from the Open Quantum Materials Database"}, "values": {"mean_charges_e": {"Ta": 0.69, "Rh": -1.82, "Ir": -2.34}, "mean_basin_volumes_Å3": {"Ta": 15.3, "Rh": 20.7, "Ir": 23.2}}, "ground_state": {"method": "r²SCAN", "program": "our DFT code", "energy_above_hull_meV_per_atom": 1, "magnetic_order": "none"}, "run_times": {"this_property": ["Our DFT code, r²SCAN single point with Bader charges (8 atoms, 686 k-points): 25 s on 4 vCPUs (AMD EPYC)."]}}